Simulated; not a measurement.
{"formula": "HoTm5N6", "space_group": "C2/m", "property": "band gap", "method": {"name": "HSE06, without phonons or spin–orbit coupling", "program": "our DFT code", "known_error": "In our tests on six semiconductors with 4f electrons in the core, HSE06's gap was narrower than the measured one, mostly an edge of absorption, by 0.35 eV on average and by up to 0.6."}, "notes": ["Real 4f levels can lie within the gap, and absorb light below it.", "Coordinates of k are in the reciprocal axes of the conventional cell.", "The remaining notes are on the crystal's structure and ground state.", "Ho and Tm are calculated as trivalent, with their 4f electrons held in the core, so those moments and levels are left out. Their PAW files are pslibrary's, regenerated with an added f projector that was set by agreement with VASP.", "Tm's empty 4f level may really lie below the conduction band, and narrow the gap."], "values": {"band_gap_eV": 0.98, "gap_type": "indirect", "valence_top_at": "Γ", "conduction_bottom_at": "zone-boundary point k = (0.5, 0.5, −0.5)", "least_direct_gap_eV": 1.53, "least_direct_gap_at": "zone-boundary point k = (0.5, 0.5, −0.5)"}, "structure": {"cell": {"a": 5.872, "b": 10.171, "c": 5.872, "beta": 109.47}, "sites": [["Ho", "2a", 0, 0, 0], ["Tm", "2d", 0, 0.5, 0.5], ["Tm", "4g", 0, 0.3333, 0], ["Tm", "4h", 0, 0.167, 0.5], ["N", "4i", 0.2515, 0, 0.749], ["N", "8j", 0.2488, 0.3324, 0.7491]], "relaxed_in": "r²SCAN", "starting_structure": "a calculated one from the Alexandria database"}, "ground_state": {"method": "r²SCAN", "program": "our DFT code", "energy_above_hull_meV_per_atom": 4, "band_gap_eV": 0.49, "magnetic_order_without_4f_moments": "none"}, "run_times": {"this_property": ["Our DFT code, HSE06 single point with band energies (12 atoms, 100 k-points, bands at 5 k-points): 4.5 min on 16 vCPUs (Intel Xeon)."]}}